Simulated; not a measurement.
{"formula": "C34H32Cl4CuN6O2", "space_group": "P-1", "property": "orbital make-up of the electronic states", "method": {"name": "r²SCAN+rVV10, with Löwdin's projections of the states", "program": "our DFT code", "known_error": "In our tests on 61 crystals, our DFT code and VASP agreed within 0.05 eV on a centre and 1 point on a share nine times in ten, but another choice of orbitals often changes a share by 10 to 60% of itself, and typically moves a centre by 0.1 eV, or by 0.3 for an early metal's d and 0.7 for a metal's p."}, "notes": ["Our DFT code projects the states on free atoms' orbitals, made orthogonal by Löwdin's method, and our own script averages over energy, so counts and shares are approximate.", "A shell's centre is the mean energy of the middle 80% of its filled states, over all its element's atoms, and its marks are the means around their 10% and 90% points. Its count includes its share of the bonds, so a formally empty shell has one too.", "Energies are from the valence-band top, and states are counted down to −12 eV. A shell may have gaps between its marks, so its centre is a mean and needn't be a level. Weight in a distant band can pull a mark far out, and the centre too.", "The shares of the highest filled and the lowest empty state are means over any states that are degenerate with them. Those within 0.3 eV can differ, since a flatter band nearby can outweigh that state.", "The rest of the states lies in shells that aren't named, such as most elements' outer s, or in no orbital, as between the atoms. Most metals' empty p shells aren't projected on, so their neighbours' counts and shares take in part of that weight.", "The remaining notes are on the crystal's structure and ground state.", "r²SCAN binds monovalent Cu in halides too weakly against divalent Cu and the metal, by 0.3 to 0.5 eV for each Cu atom in our tests against measurement. So it makes the real CuCl, CuBr and CuI unstable, and halides with less Cu too stable.", "Without a U, the gap in r²SCAN+rVV10 of a compound with moments on an open d shell can be several times too narrow.", "r²SCAN+rVV10 can choose the wrong magnetic order, or give one to a crystal that really has none."], "caution": "Some of these results are doubtful; see the notes after them.", "values": {"filled_shells": {"N 2p": {"electrons_per_atom": 3.0, "centre_eV": -5.42, "lower_mark_eV": -10.5, "upper_mark_eV": -1.9}, "H 1s": {"electrons_per_atom": 0.7, "centre_eV": -5.93, "lower_mark_eV": -10.1, "upper_mark_eV": -2.6}, "Cu 3d": {"electrons_per_atom": 9.3, "centre_eV": -2.39, "lower_mark_eV": -4.2, "upper_mark_eV": -1.0}, "C 2p": {"electrons_per_atom": 2.8, "centre_eV": -5.06, "lower_mark_eV": -9.6, "upper_mark_eV": -1.2}, "O 2p": {"electrons_per_atom": 4.4, "centre_eV": -3.99, "lower_mark_eV": -8.1, "upper_mark_eV": -0.9}, "Cl 3p": {"electrons_per_atom": 5.4, "centre_eV": -2.45, "lower_mark_eV": -5.5, "upper_mark_eV": -0.9}}, "shares_within_0.3_eV_of_the_valence_band_top_percent": {"Cl 3p": 41, "Cu 3d": 29, "N 2p": 17, "C 2p": 3, "H 1s": 1, "the rest": 9}, "shares_within_0.3_eV_of_the_conduction_band_bottom_percent": {"Cu 3d": 52, "Cl 3p": 26, "N 2p": 11, "C 2p": 2, "the rest": 9}, "shares_of_the_highest_filled_state_percent": {"Cl 3p": 41, "Cu 3d": 28, "N 2p": 18, "C 2p": 4, "the rest": 9}, "shares_of_the_lowest_empty_state_percent": {"Cu 3d": 53, "Cl 3p": 25, "N 2p": 11, "C 2p": 2, "H 1s": 1, "the rest": 9}, "other_spins_edge_below_the_valence_band_top_eV": 0.62, "other_spins_edge_above_the_conduction_band_bottom_eV": 2.05, "top_and_bottom_have_opposite_spins": true}, "structure": {"cell": {"a": 7.148, "b": 8.18, "c": 14.511, "alpha": 98.41, "beta": 101.74, "gamma": 98.52}, "sites": [["N", "2i", 0.1286, 0.8064, 0.021], ["N", "2i", 0.1355, 0.746, 0.0999], ["N", "2i", 0.2204, 0.6126, 0.0899], ["H", "2i", 0.1103, 0.745, 0.6822], ["H", "2i", 0.0769, 0.2278, 0.7747], ["H", "2i", 0.1547, 0.9556, 0.7443], ["H", "2i", 0.128, 0.2513, 0.4604], ["H", "2i", 0.1632, 0.55, 0.2145], ["H", "2i", 0.2115, 0.0444, 0.1865], ["H", "2i", 0.2286, 0.3892, 0.1392], ["H", "2i", 0.253, 0.5254, 0.5759], ["H", "2i", 0.2868, 0.6598, 0.8261], ["H", "2i", 0.3283, 0.4783, 0.9813], ["H", "2i", 0.3361, 0.8762, 0.8797], ["H", "2i", 0.3325, 0.9028, 0.5629], ["H", "2i", 0.4145, 0.2732, 0.8654], ["H", "2i", 0.4081, 0.4239, 0.3315], ["H", "2i", 0.4607, 0.2201, 0.5361], ["H", "2i", 0.4612, 0.9934, 0.7386], ["Cu", "1a", 0, 0, 0], ["C", "2i", 0.0538, 0.8343, 0.7288], ["C", "2i", 0.1468, 0.1475, 0.3185], ["C", "2i", 0.1461, 0.3732, 0.6699], ["C", "2i", 0.1903, 0.3017, 0.7508], ["C", "2i", 0.2093, 0.7133, 0.9595], ["C", "2i", 0.2187, 0.1976, 0.417], ["C", "2i", 0.2311, 0.7581, 0.8665], ["C", "2i", 0.2663, 0.5854, 0.0038], ["C", "2i", 0.2645, 0.0801, 0.2632], ["C", "2i", 0.2631, 0.5236, 0.169], ["C", "2i", 0.2895, 0.4708, 0.6394], ["C", "2i", 0.3828, 0.3303, 0.8023], ["C", "2i", 0.406, 0.1805, 0.4595], ["C", "2i", 0.4504, 0.0612, 0.3055], ["C", "2i", 0.4714, 0.5699, 0.2257], ["C", "2i", 0.4803, 0.4985, 0.6918], ["C", "2i", 0.4778, 0.8882, 0.5962], ["O", "2i", 0.0459, 0.7779, 0.8162], ["Cl", "2i", 0.0948, 0.658, 0.3943], ["Cl", "2i", 0.2922, 0.156, 0.0051]], "relaxed_in": "r²SCAN+rVV10", "starting_structure": "a measured one from the Crystallography Open Database"}, "ground_state": {"method": "r²SCAN+rVV10", "program": "our DFT code", "energy_above_hull_meV_per_atom": 284, "magnetic_order": "ferromagnetic", "kind_of_order_is_decided_in_this_method": false}, "notes_on_the_results": {"notes": ["What a shell has below the lowest energy that is counted, as in the 2s bands of N, O and F, is left out, so its count can be short. That limit may run through a band here, so the marks and centres of N 2p and H 1s may depend on it.", "The remaining notes are on the crystal's structure and ground state.", "Its volume ends 7% smaller than in the measured structure from which it began. The calculation leaves out thermal and zero-point expansion.", "The magnetic order is undecided, since the lowest states are too close to rank with confidence. The spins lie 7.1 Å or more apart and hardly couple, so they would be paramagnetic at all but the lowest temperatures.", "The gap depends on the order: in r²SCAN+rVV10 and on the same k-points, another state, with opposed spins and no net moment, has a gap that is 0.10 eV wider."]}, "run_times": {"this_property": ["Our DFT code, r²SCAN+rVV10 single point with density of states (79 atoms, 48 k-points, 224-point k-mesh for the density of states, spin-polarised): 10 min on 16 vCPUs (Intel Xeon)."]}}